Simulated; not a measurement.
{"formula": "ErGa6", "space_group": "P4/nbm", "property": "electric field gradients and quadrupole couplings", "method": {"name": "r²SCAN", "program": "our DFT code", "known_error": "In our tests on 74 crystals, 83 quadrupole couplings of various elements lay typically 10% from the measured ones, and within 25% four times in five, though small ones can be far off."}, "notes": ["The gradients are for atoms at rest. Vzz is the tensor's principal value of largest size. A coupling is the size of eQVzz/h, for the isotope's tabulated quadrupole moment Q (Stone, IAEA, INDC(NDS)-0833, 2021). A site's number counts its element's sites in the structure's order.", "In our tests on five metals of lanthanides with 4f in the core, each relaxed in both codes, our DFT code's and VASP's gradients at atoms other than the lanthanide and Pt differed by up to a quarter, and small ones and their asymmetries by more.", "Any hyperfine field from the 4f moments of Er is left out.", "The remaining notes are on the crystal's structure and ground state.", "Er is calculated as trivalent, with its 4f electrons held in the core, so their moment and levels are left out. Its PAW file is pslibrary's, regenerated with an added f projector that was set by agreement with VASP."], "values": {"sites": {"Er": {"Vzz_1e21_V_per_m2": null}, "Ga1": {"Vzz_1e21_V_per_m2": -0.77, "asymmetry": 0.0, "Vzz_axis": "along c (towards a neighbouring Ga)", "isotope": "69Ga", "quadrupole_coupling_size_MHz": 3.19, "highest_NQR_line_MHz": 1.59}, "Ga2": {"Vzz_1e21_V_per_m2": -9.38, "asymmetry": 0.56, "Vzz_axis": "towards a neighbouring Ga", "isotope": "69Ga", "quadrupole_coupling_size_MHz": 38.8, "highest_NQR_line_MHz": 20.4}}}, "structure": {"origin_choice": 2, "cell": {"a": 5.9, "c": 7.463}, "sites": [["Er", "2c", 0.75, 0.25, 0], ["Ga", "4g", 0.25, 0.25, 0.1619], ["Ga", "8m", 0.071, 0.929, 0.3517]], "relaxed_in": "r²SCAN", "starting_structure": "a calculated one from the Materials Project"}, "ground_state": {"method": "r²SCAN", "program": "our DFT code", "energy_above_hull_meV_per_atom": 0, "magnetic_order_without_4f_moments": "none"}, "notes_on_the_results": {"notes": ["In 10²¹ V/m², Vzz comes out as −5.19 (asymmetry 0.00) at Er. That isn't given as a value, since the 4f electrons are frozen as a round shell, which leaves out their own gradient.", "By Löwdin's projections, Ga1's p orbital along the axis of Vzz holds 0.77 electrons, and the two across it 0.79 each on average; Ga2's p orbital along the axis of Vzz holds 0.78 electrons, and the two across it 0.58 each on average. These counts move charge from anions to cations, so they compare only between sites with like neighbours, and to about 0.03 electron. In our tests an imbalance of under 0.2 electron followed the gradient poorly."]}, "run_times": {"this_property": ["Our DFT code, r²SCAN single point with electric field gradients (14 atoms, 720 k-points): 17 s on 16 vCPUs (AMD EPYC).", "Our DFT code, r²SCAN single point with electric field gradients (14 atoms, 360 k-points): 31 s on 4 vCPUs (AMD EPYC).", "Our DFT code, r²SCAN single point (14 atoms, 360 k-points): 44 s on 4 vCPUs (AMD EPYC).", "Together these used 9.5 vCPU-minutes."]}}